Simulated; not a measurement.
{"formula": "BaMn3(PO4)3", "space_group": "Imma", "property": "magnetic ground state among collinear orders", "method": {"name": "r²SCAN", "program": "dft", "known_error": "On insulators without a U in our tests, it told rightly whether a magnet has a net moment or is an antiferromagnet in 124 of 135, missed measured ordered moments by 0.4 μB on average, and gave an order to 9 of 22 that really have none. Its competing phases and elements may have used any of our builds. Put on one zero, their energies agreed within 0.13 meV per atom in nine of ten, but about one magnetic run in fifty ended in another state."}, "notes": ["The moments are spins alone, and a site's is that within a sphere whose radius is about 0.4 of its atom's shortest bond.", "A label such as Mn1 counts that element's sites, in the structure's order."], "caution": "Some of these results are doubtful; see the notes after them.", "values": {"magnetic_order": "antiferromagnetic", "kind_of_order_is_decided_in_this_method": true, "net_moment_μB_per_formula_unit": 0.0, "site_moments_μB": {"Mn1": [3.57, -3.57], "Mn2": [4.17, -4.17], "O1": [0.03, -0.03]}, "list_of_orders": [{"order": "the ground state's order (spins opposed in all of the Mn2–Mn2 pairs at 3.28 Å, none of the Mn1–Mn2 pairs at 3.60 Å and none of the Mn2–Mn2 pairs at 4.97 Å)", "energy_meV_per_magnetic_atom": -2.4}, {"order": "parallel spins", "energy_meV_per_magnetic_atom": 0}, {"order": "spins opposed in none of the Mn2–Mn2 pairs at 3.28 Å, 1/4 of the Mn1–Mn2 pairs at 3.60 Å and half of the Mn2–Mn2 pairs at 4.97 Å", "energy_meV_per_magnetic_atom": 5.8}]}, "structure": {"cell": {"a": 10.431, "b": 13.907, "c": 6.717}, "sites": [["Ba", "4e", 0, 0.25, 0.3884], ["Mn", "4a", 0, 0, 0], ["Mn", "8g", 0.25, 0.6319, 0.25], ["P", "4e", 0, 0.25, 0.9008], ["P", "8g", 0.25, 0.0702, 0.25], ["O", "8h", 0, 0.1593, 0.0279], ["O", "8i", 0.1185, 0.25, 0.7593], ["O", "16j", 0.1385, 0.003, 0.7993], ["O", "16j", 0.212, 0.1305, 0.4293]], "relaxed_in": "r²SCAN", "starting_structure": "a measured one from the Crystallography Open Database"}, "ground_state": {"method": "r²SCAN", "program": "dft", "energy_above_hull_meV_per_atom": 0}, "notes_on_the_results": {"notes": ["By their coarse meshes of k-points, the list's energies can be several meV off.", "In r²SCAN+U the crystal comes out ferromagnetic instead.", "Spins are opposed in all of the Mn2–Mn2 pairs at 3.28 Å and in none of the Mn1–Mn2 pairs at 3.60 Å. The spins form (010) layers 1.8 to 3.3 Å apart, three up and three down.", "This is the lowest state found from 19 collinear starts. The list's distances and energies, per Mn, are from rougher runs with fewer k-points, on the structure relaxed from parallel spins. With the full k-points, and relaxed only where that promised a gain, this state lies 2.4 meV per Mn below parallel spins. Relaxing this order promised next to no gain, so its structure is the one to which the parallel start relaxed. The list leaves out further states, from +6.8 up.", "Without a U, the gap in r²SCAN of a compound with moments on an open d shell can be several times too narrow."]}}